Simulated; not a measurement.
{"formula": "SiAsS3", "space_group": "C2/m", "property": "Seebeck coefficient against doping and temperature", "of": {"carriers": "electrons"}, "method": {"name": "Boltzmann equation at a constant relaxation time, on r²SCAN's bands with spin–orbit coupling and without rVV10", "program": "The DFT code and BoltzTraP2 26.3.1", "known_error": "In our only tests with gaps over 1 eV in r²SCAN, on three oxides and TiCoSb, whose gaps reach 2.2 eV, it fell short of all 14 measured coefficients, typically by a third. Our checks add no k-points between the lines that a note describes, so a value can occasionally be off by several times what they show, above all where many bands cross near an edge, as in a supercell."}, "notes": ["Each mass is that of one parabolic band with as many electrons and the same conductivity or Seebeck coefficient.", "The values without an axis are for grains of all orientations side by side. In so low a symmetry the axes are the conductivity's principal ones, which are found anew at each doping and temperature.", "While one sign of carrier conducts, the coefficient depends on how the relaxation time changes with energy, and not on its length. The second set of values has scattering in proportion to the density of states, which in doped crystals missed measurements by more, nearly always falling short, and sometimes had the wrong sign.", "Doping only moves the Fermi level in the static crystal's bands, which is crude at 10²¹ per cm³. Phonon drag and polarons are left out, and whether the crystal can be so doped or so heated isn't calculated.", "The remaining notes are on the crystal's structure and ground state.", "The gap in r²SCAN+rVV10 is typically 20 to 30% too narrow, by our tests."], "caution": "Some of these results are doubtful; see the notes after them.", "values": {"net_doping_per_cm3": [1e+18, 1e+19, 1e+20, 1e+21], "seebeck_coefficient_microvolt_per_K": {"300 K": [-563, -368, -191, -66], "600 K": [-683, -485, -293, -133], "900 K": [-760, -562, -366, -190]}, "seebeck_coefficient_with_scattering_by_density_of_states_microvolt_per_K": {"300 K": [-463, -269, -106, 4], "600 K": [-587, -390, -200, -42], "900 K": [-662, -464, -269, -95]}, "seebeck_coefficient_by_axis_microvolt_per_K": {"best conducting": {"300 K": [-562, -366, -186, -33], "600 K": [-656, -458, -263, -87], "900 K": [-713, -515, -318, -133]}, "second": {"300 K": [-580, -386, -220, -123], "600 K": [-754, -556, -365, -200], "900 K": [-844, -646, -449, -266]}, "third": {"300 K": [-555, -361, -196, -138], "600 K": [-740, -542, -353, -191], "900 K": [-804, -606, -409, -220]}}, "conductivity_over_relaxation_time_1e18_per_ohm_m_s": {"300 K": [0.029, 0.29, 2.7, 17], "600 K": [0.02, 0.2, 1.9, 14], "900 K": [0.014, 0.14, 1.4, 11]}, "conductivity_over_relaxation_time_by_axis_1e18_per_ohm_m_s": {"best conducting": {"300 K": [0.069, 0.68, 6.3, 34], "600 K": [0.042, 0.42, 3.9, 25], "900 K": [0.025, 0.25, 2.4, 17]}, "second": {"300 K": [0.011, 0.11, 0.99, 11], "600 K": [0.01, 0.1, 1.0, 11], "900 K": [0.011, 0.11, 1.1, 11]}, "third": {"300 K": [0.0085, 0.083, 0.72, 7.1], "600 K": [0.0071, 0.071, 0.7, 7.0], "900 K": [0.0064, 0.064, 0.64, 6.2]}}, "undoped_seebeck_coefficient_microvolt_per_K": {"900 K": 117}, "undoped_seebeck_coefficient_with_scattering_by_density_of_states_microvolt_per_K": {"900 K": 72}, "undoped_seebeck_coefficient_by_axis_microvolt_per_K": {"best conducting": {"900 K": 611}, "second": {"900 K": -526}, "third": {"900 K": 204}}, "undoped_conductivity_over_relaxation_time_1e18_per_ohm_m_s": {"900 K": 8.2e-05}, "undoped_conductivity_over_relaxation_time_by_axis_1e18_per_ohm_m_s": {"best conducting": {"900 K": 0.00011}, "second": {"900 K": 9.2e-05}, "third": {"900 K": 4.3e-05}}, "undoped_carriers_of_each_sign_per_cm3": {"900 K": 2600000000000000.0}, "fermi_level_above_the_conduction_band_bottom_eV": {"300 K": [-0.1, -0.03, 0.04, 0.16], "600 K": [-0.27, -0.15, -0.03, 0.12], "900 K": [-0.49, -0.31, -0.13, 0.07]}, "conductivity_mass_in_electron_masses": {"300 K": [0.96, 0.97, 1.1, 1.6], "600 K": [1.4, 1.4, 1.5, 2.0], "900 K": [2.0, 2.0, 2.1, 2.5]}, "seebeck_mass_in_electron_masses": {"300 K": [1.7, 1.7, 1.9, 2.3], "600 K": [2.2, 2.2, 2.2, 2.6], "900 K": [2.6, 2.6, 2.7, 2.9]}, "highest_power_factor_over_relaxation_time_1e10_W_per_m_K2_s": {"300 K": 10, "600 K": 25, "900 K": 41}, "doping_at_that_power_factor_per_cm3": {"300 K": 2e+20, "600 K": 8e+20, "900 K": 1e+21}, "seebeck_coefficient_at_that_power_factor_microvolt_per_K": {"300 K": -147, "600 K": -146, "900 K": -190}, "gap_of_these_bands_eV": 1.9}, "structure": {"cell": {"a": 13.518, "b": 3.459, "c": 9.608, "beta": 96.92}, "sites": [["Si", "4i", 0.0934, 0, 0.3086], ["As", "4i", 0.4088, 0, 0.0438], ["S", "4i", 0.0616, 0, 0.7626], ["S", "4i", 0.1726, 0, 0.1316], ["S", "4i", 0.3669, 0, 0.5594]], "relaxed_in": "r²SCAN+rVV10", "starting_structure": "a calculated one from the Alexandria database"}, "ground_state": {"method": "r²SCAN+rVV10", "program": "dft", "energy_above_hull_meV_per_atom": 97, "magnetic_order": "none"}, "notes_on_the_results": {"notes": ["The bands have a gap of 1.90 eV, against a gap of 1.95 eV without spin–orbit coupling.", "Within 0.3 eV of their bottom, the conduction bands have minima at the zone-boundary point k = (0, 0, 0.5) (one valley), at a point near k = (0, 0.15, 0) (2 valleys, 0.05 eV higher), at a point near k = (0.99, 0.45, −0.5) (2 valleys, 0.15 eV higher), at a point near k = (0.01, 0.14, 0) (2 valleys, 0.21 eV higher) and further off at other points. Here k is in the reciprocal axes of the conventional cell. Valleys with a barrier of under 15 meV between them count as one. Where two bands cross, the interpolation can make the crossing look like a valley.", "The sums count the calculated bands' states within 1.2 eV of the band edges, with BoltzTraP2's limit on the Fermi function's argument (fd._FD_XMAX) set to 60. For the second set, our script finds the mean squared velocity at each energy in bins of 0.005 meV, on up to eight randomly shifted k-meshes.", "BoltzTraP2 interpolated the bands from 1,776 k-points that symmetry leaves distinct, and misses further points near the edges by about 1 meV. The crystal's lattice planes lie up to 9.5 Å apart, so each k-point near a band edge was put on a line of 16 across the zone, at right angles to those planes. As a check, the sums were repeated with lines of half as many, and with a Fourier series that is smoother from one line to the next, each time with other random shifts. That changes the given tables of Seebeck coefficients and conductivities by 1% or less, with a coefficient's size taken as at least 86 μV/K and at most 500.", "The undoped values hang on the gap, and the coefficient above all on the assumption that electrons and holes have the same relaxation time. At 900 K they hold only for a perfect crystal, since a real one's defects can outnumber so few carriers. At 300 and 600 K so few carriers cross the gap that they aren't given.", "The highest power factor is sought among the dopings of 10¹⁷ to 10²¹ per cm³ that give the coefficient the carriers' own sign, and leave the Fermi level within 0.5 eV of the gap. At 900 K it is still rising at one of those limits."]}, "run_times": {"this_property": ["r²SCAN single point, 2 runs (10 atoms): 8 s (60 k-points) and 20 s (180 k-points) on 4 vCPUs.", "r²SCAN single point with band energies (10 atoms, 60 k-points, bands at 89 k-points): 7 s on 16 vCPUs (AMD EPYC).", "r²SCAN single point with band energies, 3 runs (10 atoms, 60 k-points): from 10 s (bands at 30 k-points) to 18 s (bands at 59 k-points) on 4 vCPUs, summing to 39 s.", "r²SCAN+SOC single point with band energies, 3 runs (10 atoms, 60 k-points): from 14 s (bands at 56 k-points) to 32 s (bands at 197 k-points) on 16 vCPUs (AMD EPYC), summing to 77 s.", "r²SCAN+SOC single point with band energies, 6 runs (10 atoms, 60 k-points): from 69 s (bands at 218 k-points) to 95 s (bands at 219 k-points) on 16 vCPUs (Intel Xeon), summing to 8.5 min.", "BoltzTraP2, band interpolation and Boltzmann transport, 3 runs (10 atoms, 8 bands): from 14 s (899 irreducible k-points) to 27 s (1,776 irreducible k-points) on 4 vCPUs, summing to 60 s.", "BoltzTraP2, band interpolation and search for valleys (10 atoms, 8 bands, 469 irreducible k-points): 5 s on 4 vCPUs (AMD EPYC).", "Together these used 2.8 vCPU-hours."]}}